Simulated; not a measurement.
{"formula": "BiSc(BO3)2", "space_group": "R-3", "property": "point defect", "of": {"defect": "Bi on Sc's site"}, "method": {"name": "HSE06 supercell at one k-point, with the atoms held where r²SCAN left them after a search in PBEsol, and corrected for its size", "program": "VASP 6.6.1, with our DFT code for the band gap and the permittivities, and pydefect 0.10.1 for the correction"}, "notes": ["Charges from +2 to 0 were calculated, in a supercell of 80 atoms whose images lie 9.9 Å apart. There, at one mean-value k-point, away from Γ, VASP relaxed ten defect structures with PBEsol, and then, with r²SCAN, the best at each charge that the defect held. A relaxation stops, often at its first step in the second functional, once it is predicted to gain under 4 meV more in the first or 8 meV in the second, and that gain is counted. One that runs out of steps may have up to 50 meV left. The size correction (after Kumagai and Oba) uses a static permittivity of 19 to 22 by axis.", "Only the nearest neighbours are listed, so longer bonds may be left out.", "In such a compound of Bi, HSE06's gap may be too wide as well as too narrow, and the levels' depths err with it.", "The remaining notes are on the crystal's structure and ground state.", "With spin–orbit coupling a gap in r²SCAN is usually too narrow, so it needn't be nearer the real one than the gap without."], "caution": "Some of these results are doubtful; see the notes after them.", "structure": {"cell": {"a": 4.949, "c": 16.133}, "sites": [["Bi", "3a", 0, 0, 0], ["Sc", "3b", 0, 0, 0.5], ["B", "6c", 0, 0, 0.2438], ["O", "18f", 0.0341, 0.2937, 0.2448]], "relaxed_in": "r²SCAN", "starting_structure": "a calculated one, made by putting other elements into a structure from the Materials Project or the Crystallography Open Database and relaxing it with the learned potential PET-OMat"}, "values": {"host_band_gap_eV": 5.13, "stable_charges": null, "transition_levels": [{"charges": "+2/0", "above_valence_band_eV": null, "below_conduction_band_eV": null}]}, "ground_state": {"method": "r²SCAN", "program": "our DFT code", "energy_above_hull_meV_per_atom": 0, "magnetic_order": "none"}, "notes_on_the_results": {"notes": ["VASP then ran HSE06 on three of the defect's structures and on the perfect cell, with the atoms held. Those are the states that were stable in r²SCAN or might become so, and the hybrid hasn't tested any other charge. The valence-band top is the perfect cell's highest level, moved by r²SCAN's step from its k-point to the true top, and the gap of 5.1 eV is HSE06's by our DFT code. These values leave out spin–orbit coupling, which narrows the ground state's gap by 0.79 eV.", "The study in r²SCAN has these doubts. At a charge of +2, but for the move of the valence-band top to HSE06's, holes are bound hardly more deeply than in the perfect crystal, if at all, and may lie on the host. So that charge isn't counted. Whether a charge more positive than 0 is stable isn't known, since that turns on an energy that this method can't give. The hybrid ran only on its structures, so a level beside a charge of +2 isn't settled here either.", "As the Fermi level rises through the gap, the defect's charge seems to go from +2 to 0. (+2/0) isn't settled, and came out 0.85 eV above the valence-band top and 4.28 eV below the conduction-band bottom. It takes more than one electron at once (negative U), and there the charge +1 lies 0.15 eV higher. No negative state was found to be stable in the gap.", "Counting from the valence-band top, the study from r²SCAN's energies, in the same gap, has (+2/0) at 0.98 eV. Not all of that study's levels are settled.", "At a charge of +2, it has 6 O at 2.13 to 2.15 Å, where Sc had 6 O at 2.11 Å. At a charge of 0, it has 6 O at 2.32 Å, where Sc had 6 O at 2.11 Å.", "No run was made at a negative charge, since the search stops where PBEsol shows no level of the defect's own for more electrons, so such a state isn't ruled out.", "The remaining notes are on the crystal's structure and ground state.", "Without spin–orbit coupling, a wide gap in r²SCAN of an oxide of Bi is typically within about 10% of the measured edge of absorption."], "on_the_method": {"known_error": "This sort of defect wasn't checked systematically, but donors' levels deeper than 0.1 eV were 0.3 eV from measured ones on average, and anion vacancies' 0.5 eV."}}, "run_times": {"this_property": ["Our DFT code, r²SCAN single point (10 atoms, 98 k-points): 6 s on 4 vCPUs (AMD EPYC).", "Our DFT code, HSE06 single point with band energies (10 atoms, 4×4×4 k-mesh, bands at 2 k-points): 20 s on 16 vCPUs (AMD EPYC).", "Our DFT code, r²SCAN single point with band energies (10 atoms, 196 k-points, bands at 4 k-points): 7 s on 4 vCPUs (AMD EPYC).", "Our DFT code, r²SCAN DFPT Γ-point phonons, permittivity and Born charges with their ground state (10 atoms, 98 k-points, further k-points of its own for the field's response): 19 s on 16 vCPUs (AMD EPYC).", "pydefect, finite-size charge corrections, 10 runs: 2 to 3 s each on 4 vCPUs, summing to 27 s.", "Its runs, timed or not, include those on the perfect crystal, and the semilocal search for the defect's structures."]}}